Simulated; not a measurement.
{"material": "amorphous Mg₀.₆Ta₀.₄O₁.₆ on GaN", "family": "amorphous insulators on GaN and silicon carbide", "design": {"channel": "GaN", "host": "Mg", "guest": "Ta", "share": 0.4, "nitrogen": 0}, "what": "one cell of amorphous Mg₀.₆Ta₀.₄O₁.₆", "formula": "Mg27Ta18O72", "method": "Quenched from the melt with the learned potential PET-MAD, which also gave the vibrations, and relaxed with its cell in r²SCAN (our DFT code). The gap with vibrations is from one snapshot, so its difference from the gap at rest is noisy. A gap is at Γ. It passes over one filled level for every 20 anions, and up to as many empty ones that are spread over fewer than ten atoms. The optical permittivity is from r²SCAN in VASP.", "check_against_measurements": {"summary": "Barriers for holes were compared with 18 photoemission values from three groups, mostly of simple oxides on GaN. A change of insulator within one group's values was 0.63 eV off, against 1.03 eV for predicting no change, but among the metal oxides alone it was hardly better than predicting no change. Barriers for electrons failed the same check (1.6 eV off, no better than no change), and oxynitrides, the interface's own dipole and the other properties are unchecked.", "properties": {"barrier for holes": {"bar": "missed, with an error in a change of 0.63 eV, where 0.5 was allowed and predicting no change gives 1.03", "least_change_taken_as_resolved": "0.65 eV"}}, "failed": {"barrier for electrons": "an error in a change of 1.63 eV, against a bar of 0.50 and 1.60 for predicting no change"}}, "known_limit": "Against 12 measured cases on GaN and SiC, ten of this method's conduction edges were within about 0.8 eV, as often high as low. MgO's was about 3 eV too low, and that of an oxide of Al and Ti 1.5 eV too high. So a change in the barrier for electrons between insulators was no better than predicting none.", "caveats": ["By our own rule, a cell is partly crystallised if its cations' strongest Bragg peak is over half a perfect crystal's. Glassy ones have 0.15 to 0.4 of it, and some lie between.", "The hybrid's gaps of these glasses can miss those of real films by about 2 eV either way. Silica's is 9.9 eV against a measured 8.9 (Afanas'ev and Stesmans, 2000), and MgO's barriers on GaN are 2.3 eV for holes and 0.1 for electrons, against a measured 1.2 and 2.8 (Supardan and colleagues, 2019)."], "quench_ps": 15.0, "partly_crystallised": false, "density_g_cm3": 5.734, "optical_permittivity_zz": 3.431, "gap_ev": {"r2scan": 4.351, "hse06": 5.469, "dielectric_dependent_pbe0": 6.639, "dielectric_dependent_pbe0_with_vibrations": 6.128}, "cations": {"Mg": {"anions_around": 4.963, "median_bond_angstrom": 2.036}, "Ta": {"anions_around": 5.556, "median_bond_angstrom": 1.939}}, "largest_force_left_ev_angstrom": 0.024, "structure_from_learned_potential": {"lattice_angstrom": [[11.365, 0.0, 0.0], [0.0, 11.365, 0.0], [0.0, 0.0, 11.365]], "sites_fractional": [["O", 0.7753, 0.6334, 0.0592], ["Mg", 0.8422, 0.1519, 0.3604], ["O", 0.9183, 0.9964, 0.3209], ["O", 0.8429, 0.0206, 0.572], ["Mg", 0.6446, 0.3079, 0.5741], ["O", 0.9295, 0.2634, 0.2419], ["Ta", 0.914, 0.1473, 0.6398], ["Ta", 0.7279, 0.2713, 0.8641], ["Ta", 0.1529, 0.8203, 0.541], ["O", 0.0433, 0.0319, 0.0895], ["O", 0.932, 0.4472, 0.1372], ["Mg", 0.2626, 0.2002, 0.8667], ["O", 0.4822, 0.9559, 0.8384], ["Ta", 0.6141, 0.6646, 0.999], ["O", 0.0683, 0.1827, 0.5965], ["O", 0.6447, 0.3562, 0.757], ["Mg", 0.2753, 0.5949, 0.3941], ["Mg", 0.4718, 0.17, 0.7255], ["O", 0.2562, 0.8695, 0.9518], ["Ta", 0.4374, 0.9613, 0.9972], ["O", 0.2684, 0.7088, 0.5246], ["O", 0.0877, 0.1946, 0.9459], ["O", 0.3084, 0.1014, 0.7265], ["O", 0.6983, 0.0484, 0.3909], ["O", 0.0533, 0.7217, 0.6492], ["Ta", 0.7921, 0.8823, 0.3223], ["O", 0.3566, 0.7846, 0.7318], ["O", 0.811, 0.6698, 0.5991], ["Ta", 0.4011, 0.7329, 0.1717], ["O", 0.224, 0.9588, 0.4491], ["O", 0.6004, 0.1376, 0.5991], ["Ta", 0.3097, 0.1963, 0.2886], ["O", 0.2804, 0.6484, 0.1078], ["O", 0.4278, 0.2692, 0.8707], ["O", 0.4883, 0.5376, 0.51], ["O", 0.2936, 0.253, 0.4445], ["O", 0.9598, 0.0597, 0.7855], ["Mg", 0.5827, 0.1661, 0.3328], ["Ta", 0.0291, 0.4181, 0.2984], ["O", 0.8102, 0.9671, 0.9733], ["O", 0.4541, 0.3301, 0.634], ["Ta", 0.9327, 0.627, 0.6931], ["Mg", 0.136, 0.3635, 0.5899], ["Mg", 0.5107, 0.8442, 0.6921], ["O", 0.8963, 0.5053, 0.356], ["Mg", 0.0894, 0.9546, 0.3153], ["Mg", 0.019, 0.31, 0.8415], ["Ta", 0.915, 0.5371, 0.9952], ["O", 0.4685, 0.7728, 0.9975], ["O", 0.8721, 0.2673, 0.7637], ["O", 0.5379, 0.6326, 0.155], ["O", 0.6715, 0.1257, 0.8329], ["Mg", 0.8449, 0.7951, 0.9618], ["O", 0.8167, 0.4065, 0.9574], ["O", 0.1803, 0.6517, 0.8944], ["Mg", 0.3901, 0.9213, 0.3956], ["Mg", 0.7831, 0.5916, 0.2541], ["O", 0.1331, 0.8346, 0.1682], ["O", 0.3774, 0.4763, 0.3137], ["O", 0.0396, 0.4708, 0.9039], ["O", 0.6787, 0.786, 0.9094], ["Mg", 0.3511, 0.7064, 0.8778], ["Mg", 0.0366, 0.7034, 0.2631], ["O", 0.4265, 0.085, 0.3232], ["Mg", 0.4869, 0.418, 0.8001], ["Mg", 0.4822, 0.2263, 0.0268], ["O", 0.0144, 0.6544, 0.0757], ["O", 0.8677, 0.7447, 0.2679], ["O", 0.6493, 0.2864, 0.0197], ["O", 0.5593, 0.6888, 0.6418], ["Ta", 0.6543, 0.9864, 0.5488], ["O", 0.4979, 0.9272, 0.5311], ["Ta", 0.4051, 0.3926, 0.4903], ["O", 0.3762, 0.7485, 0.3305], ["Mg", 0.7213, 0.0512, 0.1027], ["Mg", 0.5537, 0.4805, 0.2975], ["O", 0.1509, 0.9327, 0.6627], ["O", 0.1893, 0.0908, 0.2423], ["O", 0.5624, 0.5493, 0.9058], ["O", 0.1643, 0.3239, 0.2212], ["O", 0.3965, 0.2751, 0.1724], ["Mg", 0.2814, 0.9335, 0.7745], ["O", 0.2625, 0.4716, 0.5351], ["Mg", 0.6751, 0.9566, 0.8532], ["Mg", 0.2104, 0.0806, 0.5857], ["O", 0.2698, 0.4231, 0.9994], ["Mg", 0.0698, 0.201, 0.1356], ["O", 0.718, 0.1896, 0.2176], ["Mg", 0.2826, 0.4459, 0.1716], ["O", 0.1769, 0.3511, 0.7669], ["O", 0.7133, 0.4697, 0.5527], ["O", 0.8296, 0.2492, 0.5219], ["O", 0.1315, 0.5548, 0.2911], ["Mg", 0.8763, 0.4186, 0.5085], ["O", 0.673, 0.91, 0.6929], ["O", 0.8574, 0.1843, 0.01], ["Ta", 0.6562, 0.6225, 0.5257], ["O", 0.6992, 0.9057, 0.1932], ["O", 0.325, 0.0833, 0.0008], ["O", 0.5578, 0.056, 0.0483], ["O", 0.0584, 0.8031, 0.407], ["Ta", 0.1264, 0.7698, 0.0116], ["O", 0.0436, 0.3608, 0.4465], ["O", 0.891, 0.6496, 0.8557], ["Mg", 0.3865, 0.6385, 0.6326], ["O", 0.6489, 0.6153, 0.361], ["O", 0.3535, 0.5402, 0.7861], ["Mg", 0.2138, 0.9874, 0.1043], ["O", 0.0101, 0.8598, 0.9399], ["O", 0.7095, 0.8283, 0.4579], ["O", 0.3773, 0.9022, 0.155], ["Ta", 0.2155, 0.4839, 0.8653], ["O", 0.9771, 0.4766, 0.6483], ["Ta", 0.7878, 0.3189, 0.1323], ["Ta", 0.9571, 0.0551, 0.9515], ["O", 0.7018, 0.435, 0.2055], ["O", 0.546, 0.3219, 0.4051]]}, "structure_after_r2scan": {"lattice_angstrom": [[11.338, 0.111, 0.09], [0.111, 11.316, -0.011], [0.09, -0.011, 11.436]], "sites_fractional": [["O", 0.7739, 0.6343, 0.0603], ["Mg", 0.8427, 0.1545, 0.3587], ["O", 0.9221, 0.9975, 0.3218], ["O", 0.8458, 0.0176, 0.5752], ["Mg", 0.6455, 0.3066, 0.5748], ["O", 0.9288, 0.2637, 0.2397], ["Ta", 0.9137, 0.1458, 0.6411], ["Ta", 0.7261, 0.2742, 0.8652], ["Ta", 0.1516, 0.8186, 0.5441], ["O", 0.0447, 0.0344, 0.0859], ["O", 0.9325, 0.4473, 0.136], ["Mg", 0.2619, 0.2007, 0.8658], ["O", 0.4818, 0.9559, 0.8392], ["Ta", 0.612, 0.6645, 0.9984], ["O", 0.0681, 0.1828, 0.5979], ["O", 0.646, 0.3601, 0.7565], ["Mg", 0.2728, 0.5944, 0.3948], ["Mg", 0.4707, 0.168, 0.7251], ["O", 0.2533, 0.871, 0.9526], ["Ta", 0.4365, 0.9624, 0.9975], ["O", 0.2706, 0.7087, 0.5262], ["O", 0.0847, 0.197, 0.9431], ["O", 0.3081, 0.0992, 0.727], ["O", 0.7015, 0.0506, 0.3948], ["O", 0.0534, 0.7157, 0.6486], ["Ta", 0.796, 0.8859, 0.3231], ["O", 0.3588, 0.7835, 0.7342], ["O", 0.8129, 0.6642, 0.597], ["Ta", 0.397, 0.7336, 0.172], ["O", 0.2238, 0.9585, 0.4528], ["O", 0.602, 0.1375, 0.602], ["Ta", 0.3095, 0.1945, 0.287], ["O", 0.2778, 0.6479, 0.11], ["O", 0.4284, 0.268, 0.8685], ["O", 0.4864, 0.5392, 0.5076], ["O", 0.296, 0.2551, 0.4405], ["O", 0.9628, 0.059, 0.7855], ["Mg", 0.5827, 0.1643, 0.3312], ["Ta", 0.0284, 0.4186, 0.2976], ["O", 0.8089, 0.9684, 0.9706], ["O", 0.4547, 0.3303, 0.6325], ["Ta", 0.9321, 0.623, 0.6934], ["Mg", 0.1345, 0.3634, 0.5871], ["Mg", 0.513, 0.8433, 0.6959], ["O", 0.8918, 0.5029, 0.3554], ["Mg", 0.0938, 0.9553, 0.3208], ["Mg", 0.0195, 0.3122, 0.8364], ["Ta", 0.9145, 0.5383, 0.9951], ["O", 0.4645, 0.7722, 0.998], ["O", 0.8717, 0.2674, 0.7649], ["O", 0.5377, 0.6348, 0.1551], ["O", 0.6712, 0.1289, 0.8329], ["Mg", 0.8424, 0.7961, 0.9612], ["O", 0.8186, 0.4055, 0.96], ["O", 0.183, 0.6514, 0.8962], ["Mg", 0.3913, 0.9211, 0.4013], ["Mg", 0.783, 0.5932, 0.2528], ["O", 0.1322, 0.8347, 0.1696], ["O", 0.3777, 0.4778, 0.3116], ["O", 0.0397, 0.474, 0.8981], ["O", 0.6752, 0.7891, 0.9128], ["Mg", 0.3532, 0.7027, 0.8779], ["Mg", 0.0389, 0.7065, 0.2642], ["O", 0.4277, 0.0819, 0.3228], ["Mg", 0.4864, 0.4176, 0.7986], ["Mg", 0.4819, 0.2276, 0.0245], ["O", 0.0138, 0.6534, 0.075], ["O", 0.8694, 0.7445, 0.2693], ["O", 0.6473, 0.2902, 0.0199], ["O", 0.5614, 0.687, 0.642], ["Ta", 0.6564, 0.9849, 0.5513], ["O", 0.4996, 0.9276, 0.5347], ["Ta", 0.406, 0.3925, 0.4897], ["O", 0.3735, 0.7515, 0.3301], ["Mg", 0.7211, 0.0543, 0.1001], ["Mg", 0.5536, 0.4852, 0.2985], ["O", 0.1505, 0.9302, 0.6656], ["O", 0.1897, 0.0894, 0.2429], ["O", 0.5588, 0.5514, 0.9046], ["O", 0.1646, 0.3238, 0.2182], ["O", 0.3971, 0.273, 0.1718], ["Mg", 0.2797, 0.932, 0.7773], ["O", 0.26, 0.4714, 0.5323], ["Mg", 0.673, 0.9594, 0.8545], ["Mg", 0.2094, 0.0776, 0.5901], ["O", 0.2695, 0.4219, 0.9975], ["Mg", 0.071, 0.2022, 0.1322], ["O", 0.7177, 0.1905, 0.2167], ["Mg", 0.2854, 0.4435, 0.1698], ["O", 0.1798, 0.3496, 0.7643], ["O", 0.7121, 0.4674, 0.5486], ["O", 0.8299, 0.2477, 0.5235], ["O", 0.1286, 0.5551, 0.294], ["Mg", 0.8772, 0.4164, 0.5082], ["O", 0.6746, 0.9094, 0.6952], ["O", 0.8535, 0.1828, 0.0106], ["Ta", 0.6579, 0.6221, 0.5238], ["O", 0.7044, 0.9113, 0.1955], ["O", 0.3224, 0.0853, 0.0011], ["O", 0.5576, 0.0553, 0.0462], ["O", 0.0606, 0.8033, 0.4093], ["Ta", 0.1259, 0.7688, 0.0132], ["O", 0.0439, 0.3578, 0.4434], ["O", 0.8872, 0.6493, 0.8552], ["Mg", 0.3889, 0.6396, 0.6331], ["O", 0.6484, 0.6187, 0.3608], ["O", 0.3538, 0.5386, 0.783], ["Mg", 0.2123, 0.9857, 0.1042], ["O", 0.0086, 0.8586, 0.9417], ["O", 0.7132, 0.829, 0.4586], ["O", 0.3745, 0.9036, 0.1532], ["Ta", 0.2164, 0.482, 0.8636], ["O", 0.9767, 0.4711, 0.6479], ["Ta", 0.7887, 0.3199, 0.1318], ["Ta", 0.957, 0.0547, 0.9505], ["O", 0.7012, 0.4367, 0.2057], ["O", 0.5473, 0.3211, 0.4046]]}, "run_times": ["r²SCAN and HSE06 on the channel's crystal in our DFT code (4 atoms): 11 s on 16 vCPUs (Intel Xeon).", "melt, quench and vibrations of the glass with PET-MAD, 6 runs (117 atoms): 2,294 to 2,632 s each on 4 vCPUs (AMD EPYC).", "r²SCAN relaxation of the glass in our DFT code, 6 runs (117 atoms): 145 to 915 s each on 16 vCPUs (AMD EPYC, Intel Xeon).", "levels of the glass in our DFT code, once with HSE06 and twice with dielectric-dependent PBE0, 6 runs (117 atoms): 263 to 670 s each on 16 vCPUs (AMD EPYC, Intel Xeon).", "melt and quench of the insulator on the channel with PET-MAD, 10 runs (294 atoms): 1,460 to 2,778 s each on 16 vCPUs (AMD EPYC).", "r²SCAN relaxation of the stack in our DFT code, 10 runs (384 atoms): 321 to 833 s each on 16 vCPUs (AMD EPYC, Intel Xeon)."]}